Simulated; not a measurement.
{"formula": "Cs2CeBr5", "space_group": "Pnma", "property": "Bader charges", "method": {"name": "r²SCAN+U (U = 1 eV on Ce), with Bader's analysis of the density", "program": "our DFT code", "known_error": "In our tests on over 100 crystals, our DFT code's and VASP's mean charges of an element differed by 0.01 e in the median, and by about 0.3 e at most, in perchlorates, where our DFT code's match a calculation with all the electrons."}, "notes": ["A Bader charge is not an oxidation state: in a salt it's usually smaller, and in an alloy it also counts how the atoms share the space.", "Our own script averages the atoms' charges, and gives any maximum of the density on a bond between two like atoms of a non-metal or metalloid to those atoms.", "The remaining notes are on the crystal's structure and ground state.", "In our tests on UO₂, CeO₂ and CeF₃, the gap in r²SCAN+U was about 1 to 3 eV too narrow (against the measured gaps in Chen and Kaltsoyannis, J. Phys. Chem. C 126, 11426, 2022; Lukens et al., Chemical Science, 2023; and Itoh et al., Journal of Luminescence, 2009).", "r²SCAN+U can choose the wrong magnetic order, or give one to a crystal that really has none."], "caution": "The crystal's structure or ground state is in some doubt; see the notes after the results.", "structure": {"cell": {"a": 14.296, "b": 9.665, "c": 9.025}, "sites": [["Cs", "8d", 0.1688, 0.0104, 0.0738], ["Ce", "4c", 0.0044, 0.25, 0.567], ["Br", "4c", 0.0127, 0.25, 0.8981], ["Br", "4c", 0.1807, 0.25, 0.401], ["Br", "4c", 0.3047, 0.25, 0.8575], ["Br", "8d", 0.0635, 0.5454, 0.6658]], "relaxed_in": "r²SCAN+U (U = 1 eV on Ce)", "starting_structure": "a calculated one from the Alexandria database"}, "values": {"mean_charges_e": {"Cs": 0.85, "Ce": 2.02, "Br": -0.74}, "mean_basin_volumes_Å3": {"Cs": 39.3, "Ce": 21.3, "Br": 42.0}}, "ground_state": {"method": "r²SCAN+U", "program": "our DFT code", "energy_above_hull_meV_per_atom": 0, "magnetic_order": "ferromagnetic", "kind_of_order_is_decided_in_this_method": false}, "notes_on_the_results": {"notes": ["The remaining notes are on the crystal's structure and ground state.", "The magnetic order is undecided, since the lowest states are too close to rank with confidence."]}, "run_times": {"this_property": ["Our DFT code, r²SCAN+U single point with Bader charges (32 atoms, 36 k-points, spin-polarised): 3.3 min on 16 vCPUs (Intel Xeon)."]}}